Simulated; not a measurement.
{"material": "amorphous SiO₂/largely crystalline HfO₂ with an oxide layer of 75% Li and 25% Y", "family": "dipole layers between amorphous silica and largely crystalline hafnia", "design": {"dopant": "Y", "codopant": "Li", "share": 75}, "added_cations_1e14_per_cm2": {"Li": 5.44, "Y": 1.81}, "method": "Learned potentials made this structure. NEP89 quenched the two films, and PET-MAD relaxed them, and then, with every mass set to 25 u, melted the middle of the stack at 5000 K, held it at 3200 K for 4.5 ps, cooled it to 1400 K in 9 ps and then to 100 K, and relaxed it. r²SCAN at 500 eV (PAW, Γ point, dipole correction) then relaxed it for up to 12 steps, towards 0.12 eV/Å. Atoms tagged 0 stayed where the potentials put them, and those tagged 2 moved as one body. The undoped stacks' and crystalline oxides' values were calculated beforehand in the DFT code, with the same PAW files. A threshold shift is the vacuum step of a blank, which is the same stack with a layer of HfO₂, less this stack's.", "check_against_measurements": "This method missed its check: for six elements, differences between mean shifts were 0.32 V off, where 0.25 was allowed and predicting no change gives 0.44. That supports a large change's direction, and not its size. The other quantities are unchecked. No measured shift was compared for Li. Measured with Y alone, in other stacks: −0.14 V for 0.1 nm of its oxide, and −0.22 V for 0.7 nm (Zheng et al., IEEE Transactions on Electron Devices, 2022).", "limits": "There is no silicon channel, gate metal or fixed charge, and the layer was put at the interface by hand. The potentials have no explicit long-range electrostatics. PET-MAD's energies favour large dipoles more than r²SCAN's do, so it probably exaggerates differences between layers. The slab's free faces can set its gap. The melt's height is fixed by an assumed volume for each oxide, which the added thickness mostly repeats.", "note": "This is one small glass. Its step scatters from glass to glass by 0.6 to 1.2 V, depending on the layer, so only the mean of many is a prediction. A state's shares are as the DFT code divides it among the atoms, and another division would give other shares.", "zero_of_the_shifts": "The blank only adds HfO₂ to HfO₂, which should shift nothing, yet its vacuum step lies 0.26 ± 0.05 V from that of the stack with no layer, for an unknown cause. So the zero of these shifts is unsure by about that much, and those from the blank were mostly more negative than the measured ones.", "threshold_shift_of_all_cells_V": {"mean": -0.751, "standard_error": 0.082, "cells": 127, "mean_from_the_stack_with_no_layer": -0.49}, "r2SCAN": {"vacuum_step_hafnia_less_silica_eV": -0.341, "slab_gap_eV": 4.232, "highest_filled_state_shares": {"Si": 0.0, "O": 0.95, "Hf": 0.05, "Li": 0.0, "Y": 0.0}, "lowest_empty_state_shares": {"Si": 0.08, "O": 0.58, "Hf": 0.16, "Li": 0.06, "Y": 0.12}, "threshold_shift_V": -1.681, "largest_force_left_eV_per_angstrom": 0.33, "dopants": {"Li": {"effective_coordination_number": 3.17, "oxygen_bond_angstrom": 1.982, "share_of_its_oxygens_on_Si": 0.43, "share_of_its_oxygens_on_Hf": 0.71}, "Y": {"effective_coordination_number": 4.98, "oxygen_bond_angstrom": 2.2, "share_of_its_oxygens_on_Si": 0.5, "share_of_its_oxygens_on_Hf": 0.7}}, "Si_O_Si_bridges": 41, "oxygens_on_one_Si": 14, "O_O_bonds": 0}, "structure_from_the_learned_potentials": {"cell_angstrom": [10.5, 10.5, 28.0], "elements": "Si O O Si O O Si O O O O O O O O O O O Si Si O Si O O O O Si Si O O Si O O Si Si O Si O Si Si O O O O Si Si O O O O O O O Si Si O O O Si Si Si O O Si O O O Si O O O Si O Hf Hf O Hf O O O Hf O O Hf O O O O O O Hf Hf Hf O O O O Hf O Hf Hf O O Hf Hf O O Hf O Hf Hf O Hf O Hf O Hf O O O O O Hf O O Hf O O O Hf O O O O O O O O O O O Hf O Hf Li Li O O Li Y Y Li O O Li O Li O", "tags": "11011001011100100110111101100100010001010000011110010010001101101000101011122212211221222112121122221112122112222112111122112212112121122122111211111111111111", "positions_angstrom": [[2.348, 10.243, 13.953], [3.4, 6.518, 9.985], [6.627, 9.704, 5.49], [9.518, 2.738, 12.381], [7.922, 6.399, 12.315], [6.718, 4.893, 7.684], [4.509, 2.993, 8.397], [5.904, 2.88, 9.224], [7.6, 8.615, 7.782], [0.348, 2.875, 13.268], [4.154, 4.406, 11.717], [6.607, 9.589, 10.173], [5.556, 5.339, 5.347], [1.045, 4.351, 6.008], [3.748, 10.019, 10.072], [8.348, 3.036, 8.347], [1.243, 9.675, 5.621], [7.363, 4.706, 10.298], [2.566, 7.058, 13.938], [0.204, 8.68, 6.398], [1.12, 6.379, 14.191], [7.568, 0.752, 13.663], [0.912, 0.319, 14.235], [1.189, 9.625, 10.498], [4.457, 6.346, 7.466], [8.53, 3.895, 12.904], [4.093, 5.955, 11.375], [7.862, 9.688, 6.567], [9.864, 2.401, 6.31], [8.575, 1.238, 12.439], [4.021, 10.445, 8.507], [7.293, 3.114, 5.899], [2.915, 6.08, 5.374], [0.566, 2.183, 9.665], [3.371, 5.82, 8.529], [4.822, 3.277, 6.818], [7.117, 3.914, 8.928], [6.28, 1.742, 13.759], [1.555, 5.878, 6.263], [7.179, 6.198, 10.928], [3.652, 4.265, 8.947], [3.831, 10.454, 5.386], [1.917, 5.953, 7.844], [3.85, 1.557, 8.596], [6.113, 4.17, 6.345], [2.406, 0.139, 10.884], [7.744, 7.152, 9.783], [2.529, 8.667, 13.992], [2.909, 0.226, 12.424], [1.891, 1.73, 6.239], [5.171, 9.845, 7.525], [1.917, 1.637, 10.447], [8.015, 0.734, 7.056], [0.844, 2.901, 6.744], [6.849, 8.836, 15.176], [9.223, 9.119, 5.889], [2.683, 10.059, 7.671], [0.941, 3.118, 8.357], [0.046, 9.781, 9.339], [7.678, 8.706, 9.401], [2.395, 0.167, 6.184], [3.335, 6.762, 12.546], [6.981, 9.734, 13.759], [8.362, 2.306, 6.876], [10.418, 0.856, 8.98], [4.749, 7.971, 5.468], [0.517, 7.113, 6.006], [4.431, 6.442, 5.852], [9.097, 9.39, 9.937], [0.293, 8.938, 8.004], [10.014, 2.749, 10.78], [5.069, 9.499, 5.926], [8.299, 9.083, 15.856], [4.071, 3.886, 16.937], [9.079, 0.383, 16.967], [3.76, 9.134, 20.834], [4.877, 7.386, 21.122], [6.242, 0.383, 22.595], [10.068, 7.689, 19.064], [3.758, 5.639, 20.834], [4.875, 0.384, 21.12], [8.052, 2.307, 17.286], [7.94, 9.959, 18.283], [7.541, 9.128, 22.223], [3.76, 2.137, 20.832], [10.441, 9.313, 16.962], [9.01, 5.632, 20.834], [6.286, 2.129, 20.636], [8.685, 0.378, 22.645], [5.602, 6.615, 11.21], [9.095, 7.764, 17.366], [2.292, 9.133, 22.227], [6.989, 2.755, 15.563], [3.436, 3.886, 22.646], [5.044, 3.959, 18.918], [2.442, 10.461, 18.054], [8.685, 3.877, 22.644], [4.875, 3.887, 21.12], [8.69, 7.38, 22.651], [7.537, 2.128, 22.221], [4.058, 0.567, 16.982], [6.679, 7.254, 14.798], [0.072, 1.858, 16.852], [2.289, 2.135, 22.222], [1.519, 5.99, 16.31], [0.993, 3.885, 22.596], [9.012, 9.128, 20.834], [1.161, 9.01, 18.535], [3.327, 3.49, 14.983], [10.129, 7.38, 21.126], [10.125, 3.88, 21.121], [1.04, 9.123, 20.643], [7.54, 5.629, 22.223], [10.41, 0.412, 18.989], [6.197, 9.035, 18.505], [3.441, 7.387, 22.653], [1.192, 1.921, 18.554], [2.567, 4.906, 17.617], [0.585, 4.196, 15.844], [5.052, 0.189, 18.74], [6.288, 9.126, 20.639], [6.248, 7.38, 22.596], [9.466, 4.002, 17.233], [0.074, 3.607, 18.886], [6.243, 3.883, 22.594], [2.289, 5.635, 22.226], [2.855, 2.222, 17.358], [1.036, 2.128, 20.638], [5.573, 5.177, 16.676], [7.487, 5.437, 13.997], [6.287, 5.63, 20.638], [9.956, 6.136, 16.756], [1.038, 5.629, 20.64], [8.246, 4.352, 15.528], [8.29, 1.165, 15.078], [3.436, 0.386, 22.645], [9.009, 2.128, 20.83], [5.059, 7.37, 19.033], [0.998, 7.38, 22.602], [0.994, 0.385, 22.596], [7.211, 7.361, 17.775], [6.28, 5.621, 18.513], [5.691, 9.373, 16.297], [10.126, 0.379, 21.121], [7.973, 0.333, 10.752], [0.222, 4.714, 13.946], [3.354, 0.504, 15.024], [5.984, 4.25, 14.17], [2.344, 5.928, 19.16], [1.402, 2.285, 15.111], [4.466, 3.012, 13.278], [6.674, 2.461, 18.789], [8.011, 4.755, 18.374], [3.312, 6.546, 15.286], [5.063, 6.722, 15.768], [5.352, 2.166, 16.566], [5.165, 8.774, 10.922], [1.923, 7.409, 17.744]]}, "structure_after_r2SCAN": {"cell_angstrom": [10.5, 10.5, 28.0], "elements": "Si O O Si O O Si O O O O O O O O O O O Si Si O Si O O O O Si Si O O Si O O Si Si O Si O Si Si O O O O Si Si O O O O O O O Si Si O O O Si Si Si O O Si O O O Si O O O Si O Hf Hf O Hf O O O Hf O O Hf O O O O O O Hf Hf Hf O O O O Hf O Hf Hf O O Hf Hf O O Hf O Hf Hf O Hf O Hf O Hf O O O O O Hf O O Hf O O O Hf O O O O O O O O O O O Hf O Hf Li Li O O Li Y Y Li O O Li O Li O", "tags": "11011001011100100110111101100100010001010000011110010010001101101000101011122212211221222112121122221112122112222112111122112212112121122122111211111111111111", "positions_angstrom": [[2.519, 10.183, 14.012], [3.438, 6.582, 9.943], [6.627, 9.704, 5.49], [9.849, 2.79, 12.398], [8.118, 6.524, 12.148], [6.718, 4.893, 7.684], [4.509, 2.993, 8.397], [5.892, 2.898, 9.234], [7.6, 8.615, 7.782], [0.688, 2.841, 13.274], [4.126, 4.583, 11.756], [6.677, 9.436, 10.27], [5.556, 5.339, 5.347], [1.045, 4.351, 6.008], [3.8, 9.976, 10.053], [8.348, 3.036, 8.347], [1.243, 9.675, 5.621], [7.42, 4.661, 10.31], [2.927, 7.085, 13.874], [0.204, 8.68, 6.398], [1.564, 6.251, 14.06], [7.855, 0.97, 13.845], [1.115, 0.309, 14.35], [1.227, 9.551, 10.484], [4.457, 6.346, 7.466], [9.011, 4.094, 12.809], [4.215, 6.092, 11.306], [7.862, 9.688, 6.567], [9.864, 2.401, 6.31], [8.838, 1.372, 12.567], [4.021, 10.445, 8.507], [7.293, 3.114, 5.899], [2.915, 6.08, 5.374], [0.676, 2.143, 9.661], [3.371, 5.82, 8.529], [4.822, 3.277, 6.818], [7.117, 3.914, 8.928], [6.646, 2.06, 13.929], [1.555, 5.878, 6.263], [7.317, 6.203, 10.827], [3.652, 4.265, 8.947], [3.831, 10.454, 5.386], [1.917, 5.953, 7.844], [3.85, 1.557, 8.596], [6.113, 4.17, 6.345], [2.455, 0.038, 10.898], [7.898, 7.065, 9.62], [2.67, 8.624, 14.244], [2.952, -0.009, 12.419], [1.891, 1.73, 6.239], [5.171, 9.845, 7.525], [2.004, 1.542, 10.444], [8.015, 0.734, 7.056], [0.844, 2.901, 6.744], [7.167, 8.914, 15.158], [9.223, 9.119, 5.889], [2.683, 10.059, 7.671], [0.941, 3.118, 8.357], [0.078, 9.761, 9.352], [7.737, 8.645, 9.395], [2.395, 0.167, 6.184], [3.667, 7.136, 12.425], [7.241, 9.952, 13.813], [8.362, 2.306, 6.876], [10.481, 0.834, 8.991], [4.749, 7.971, 5.468], [0.517, 7.113, 6.006], [4.431, 6.442, 5.852], [9.142, 9.35, 9.956], [0.293, 8.938, 8.004], [10.218, 2.779, 10.786], [5.069, 9.499, 5.926], [8.621, 9.125, 15.845], [4.448, 3.71, 17.063], [9.454, 0.324, 16.951], [4.179, 9.032, 20.77], [5.296, 7.284, 21.058], [6.661, 0.281, 22.531], [10.435, 7.568, 18.975], [4.177, 5.538, 20.77], [5.294, 0.283, 21.056], [8.406, 2.542, 17.39], [8.206, 10.064, 18.271], [7.96, 9.027, 22.159], [4.179, 2.035, 20.768], [10.735, 9.216, 16.931], [9.429, 5.53, 20.77], [6.705, 2.027, 20.572], [9.104, 0.277, 22.581], [5.742, 6.62, 11.03], [9.441, 7.623, 17.289], [2.711, 9.031, 22.163], [7.288, 3.014, 15.814], [3.855, 3.785, 22.582], [5.483, 3.916, 18.892], [2.784, 10.37, 17.956], [9.104, 3.776, 22.58], [5.294, 3.786, 21.056], [9.109, 7.279, 22.587], [7.956, 2.026, 22.157], [4.433, 0.426, 16.898], [7.092, 7.351, 14.706], [0.412, 1.829, 16.803], [2.708, 2.033, 22.158], [2.034, 5.97, 16.218], [1.412, 3.784, 22.532], [9.43, 9.027, 20.769], [1.509, 8.932, 18.461], [3.828, 3.476, 15.041], [10.548, 7.279, 21.062], [10.544, 3.778, 21.057], [1.459, 9.022, 20.579], [7.959, 5.528, 22.159], [10.775, 0.32, 18.923], [6.549, 8.997, 18.455], [3.86, 7.286, 22.589], [1.525, 1.839, 18.494], [3.048, 4.92, 17.593], [1.082, 4.161, 15.863], [5.362, 0.111, 18.733], [6.707, 9.025, 20.575], [6.667, 7.279, 22.532], [9.92, 4.076, 17.167], [0.463, 3.561, 18.834], [6.662, 3.782, 22.53], [2.708, 5.534, 22.162], [3.184, 2.145, 17.32], [1.455, 2.027, 20.574], [6.205, 4.723, 16.578], [8.029, 5.584, 13.873], [6.706, 5.529, 20.574], [10.47, 6.201, 16.483], [1.457, 5.527, 20.576], [8.717, 4.391, 15.415], [8.582, 1.278, 15.25], [3.854, 0.285, 22.581], [9.428, 2.026, 20.766], [5.484, 7.244, 18.974], [1.417, 7.278, 22.537], [1.413, 0.283, 22.532], [7.473, 7.395, 17.561], [6.735, 5.6, 18.444], [5.983, 9.435, 16.251], [10.544, 0.278, 21.057], [8.073, -0.073, 11.213], [0.572, 4.659, 13.951], [3.607, 0.488, 14.963], [6.329, 4.741, 13.936], [2.745, 5.909, 19.117], [1.817, 2.255, 15.107], [4.902, 3.32, 13.267], [6.846, 2.029, 18.673], [8.631, 5.208, 18.206], [3.795, 6.479, 15.11], [5.609, 6.112, 15.204], [5.731, 1.995, 16.712], [5.175, 8.737, 10.997], [2.348, 7.376, 17.66]]}, "run_times": ["melt and quench of 2 cells with the learned potential PET-MAD, 64 runs (158 atoms): 1,985 to 5,179 s each on 4 vCPUs (AMD EPYC, Intel Xeon).", "r²SCAN relaxation, 127 runs (158 atoms): 90 to 595 s each on 16 vCPUs (AMD EPYC, Intel Xeon).", "HSE06 single point, 4 runs (158 atoms): 403 to 1,016 s each on 16 vCPUs (AMD EPYC, Intel Xeon)."]}